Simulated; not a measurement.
{"formula": "K2Cd2TeO6", "space_group": "C2/m", "property": "effective masses", "method": {"name": "r²SCAN without spin–orbit coupling or phonons, as the bare bands' conductivity masses, averaged over each edge's carriers at 300 K", "program": "The DFT code and BoltzTraP2 26.3.1", "known_error": "We have no test on bands as narrow as its holes', whose masses depend strongly on the functional, and whose real carriers often hop as small polarons, while in our tests the electrons' masses of 12 semiconductors were 8% off HSE06's."}, "notes": ["A carrier's mass is the harmonic mean over directions.", "The distance to the next band is the least at one k-point, among the states within 0.1 eV of the edge.", "Coordinates of k are in the reciprocal axes of the conventional cell.", "The remaining notes are on the crystal's structure and ground state.", "The gap of an oxide of Zn, Cd, In or tetravalent Sn in r²SCAN is often half the real one."], "structure": {"cell": {"a": 5.785, "b": 9.704, "c": 6.517, "beta": 109.08}, "sites": [["K", "4g", 0, 0.1797, 0], ["Cd", "4h", 0, 0.3366, 0.5], ["Te", "2c", 0, 0, 0.5], ["O", "4i", 0.2142, 0, 0.3221], ["O", "8j", 0.2044, 0.1444, 0.6796]], "relaxed_in": "r²SCAN", "starting_structure": "a calculated one from the Alexandria database"}, "values": {"electron_mass_mₑ": 0.39, "electron_masses_by_direction_mₑ": {"at 2° from the normal to the ab plane": 0.55, "across that direction": 0.35}, "electron_density_of_states_mass_mₑ": 0.4, "effective_density_of_conduction_states_at_300_K_per_cm3": 6.3e+18, "conduction_bottom_at": "Γ", "distance_to_the_next_conduction_band_eV": 3.32, "hole_mass_mₑ": 8.5, "hole_masses_by_direction_mₑ": {"along b": 5.3, "at 6° from a": 7.1, "at 6° from the normal to the ab plane": 39}, "hole_density_of_states_mass_mₑ": 14, "effective_density_of_valence_states_at_300_K_per_cm3": 1.3e+21, "valence_top_at": "near k = (0.2, 1, −0.21)", "distance_to_the_next_valence_band_eV": 0.11}, "ground_state": {"method": "r²SCAN", "program": "dft", "energy_above_hull_meV_per_atom": 0, "magnetic_order": "none"}, "run_times": {"this_property": ["r²SCAN single point with band energies, 2 runs (11 atoms, 63 k-points): 7 s (bands at 1 k-point) and 11 s (bands at 88 k-points) on 4 vCPUs (AMD EPYC).", "r²SCAN single point with band energies, 4 runs (11 atoms, 63 k-points): from 12 s (bands at 320 k-points) to 22 s (bands at 298 k-points) on 16 vCPUs (Intel Xeon), summing to 66 s.", "BoltzTraP2, band interpolation and Boltzmann transport (11 atoms, 4 bands, 595 irreducible k-points): 6 s on 4 vCPUs (AMD EPYC).", "Together these used 19 vCPU-minutes."]}}